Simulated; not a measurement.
{"formula": "SrHgZnF6", "space_group": "P-31c", "property": "refractive index and optical absorption", "method": {"name": "r²SCAN by independent particles, moved to HSE06's gap, without excitons, local fields, phonons or spin–orbit coupling", "program": "dft", "known_error": "In our tests on 54 crystals with direct gaps over 1.2 eV, it missed the refractive index measured below the gap by 3% on average, while Abbe numbers were about a quarter too high, and absorption near the edge was often only half the measured."}, "notes": ["If p, d or f levels of Hg form a band edge, spin–orbit coupling mixes them, which can brighten a weak or forbidden transition, though not one that parity forbids, and can shrink the spread between polarisations.", "The onsets rest on HSE06's gap, which is too narrow in such halides, and leave out excitons, which lower a real edge and so take back part of that error. In our tests on five, that gap lay from 1.5 eV under the measured edge of absorption to 0.3 above it.", "The remaining notes are on the crystal's structure and ground state.", "The gap of a halide in r²SCAN is typically 25 to 35% too narrow, by our tests."], "caution": "Some of these results are doubtful; see the notes after them.", "structure": {"cell": {"a": 5.681, "c": 10.123}, "sites": [["Sr", "2b", 0, 0, 0], ["Hg", "2c", "1/3", "2/3", 0.25], ["Zn", "2d", "2/3", "1/3", 0.25], ["F", "12i", 0.0364, 0.3687, 0.6382]], "relaxed_in": "r²SCAN", "starting_structure": "a calculated one from the Alexandria database"}, "values": {"refractive_index_at_long_wavelengths": 1.52, "electronic_permittivity": 2.31, "refractive_index_at_589_nm": 1.53, "refractive_index_at_589_nm_by_polarisation": {"across c": 1.55, "along c": 1.51}, "birefringence_at_long_wavelengths": 0.033, "birefringence_at_589_nm": 0.035, "abbe_number": 59, "onset_of_direct_absorption_at_1_per_μm_eV": 5.5, "onset_above_band_gap_eV": 0.57, "onset_of_direct_absorption_at_10_per_μm_eV": 6.84, "direct_absorption_at_589_nm_per_μm": 0, "efficiency_of_an_ideal_solar_cell_0.5_μm_thick_by_direct_absorption_percent": 0.0}, "ground_state": {"method": "r²SCAN", "program": "dft", "energy_above_hull_meV_per_atom": 54, "magnetic_order": "none"}, "notes_on_the_results": {"notes": ["Every transition is moved up by 1.49 eV, which makes the least direct gap 4.97 eV, as in HSE06. The band gap in HSE06 is 4.93 eV, and without phonons nothing is absorbed between the two.", "The transition across r²SCAN's least direct gap, at Γ, is forbidden or nearly so: its Kane energy 2|p|²/m is under 0.01 eV. The first transition at that point whose mean Kane energy is 1 eV or more lies 1.81 eV higher.", "Direct absorption that is under 1 per μm, but can still matter in a thick piece, begins at the least direct gap of 4.97 eV.", "Some polarisation reaches 1 per μm at 5.43 eV, and at 5.88 eV all of them do, a spread of 0.46 eV. By axis, it is first reached at 5.43 eV across c and 5.88 eV along c.", "Up to 12 eV, the mean ε₂, smoothed by 0.1 eV, has peaks of 2.4 at 8.2 eV and 1.2 at 9.6 eV.", "Spin–orbit coupling, which is left out, narrows the least direct gap by 0.14 eV, and may move the onsets by as much."]}, "run_times": {"this_property": ["HSE06 single point with band energies (18 atoms, 32 k-points, bands at 1 k-point): 40 s on 16 vCPUs (Intel Xeon).", "r²SCAN single point with independent-particle optics (18 atoms, 75 k-points, 153 bands, k·p interpolation between the k-points): 43 s on 4 vCPUs (Intel Xeon).", "r²SCAN single point with independent-particle optics (18 atoms, 75 k-points, 1 k-point for the optics, 40 empty bands): 14 s on 4 vCPUs (Intel Xeon).", "Together these used 14 vCPU-minutes."]}}